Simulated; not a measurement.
{"material": "amorphous Hf₂Si₂O₅N₂", "defect": "W in place of Hf", "method": "These results are calculated by density functional theory, in the hybrid HSE06 unless a key names another functional. The film is modelled by 6 periodic cells, with no surface, which were chosen from 12 for a low energy, a wide gap and few dangling bonds. First the learned potential PET-MAD-S 1.6 quenched them from the melt at about 70 K/ps, with springs to keep hot anions from pairing. r²SCAN then aged each by keeping whichever of over 100 local disturbances lowered it, and r²SCAN+rVV10 relaxed it to zero stress. Plain r²SCAN then relaxed its atoms once more. Each site is a random Hf atom of a cell. The film only relaxes about the defect, and isn't melted or annealed with it, so an impurity that was there during growth may be bonded otherwise. Our plane-wave PAW DFT code relaxed each charge at fixed volume and spin, first in r²SCAN (500 eV) from distorted starts and from the neighbouring charges' structures, and then in HSE06 (450 eV) from the best of those, at Γ. Spin–orbit coupling and zero-point motion are left out. Charged cells have Kumagai and Oba's correction, and vertical levels that of Gake et al., both in our own code, with the film's dielectric constants from perturbation theory in r²SCAN, at Γ in one to three of its cells.", "known_error": "In our tests, mostly on vacancies, H and main-group guests in oxides and nitrides, a site's thermodynamic level in HSE06 moved by 0.05 eV in VASP at the same structures (root mean square), by 0.2 in a cell four times as large, and by 0.2 with 60% more starts, which moved a mean of six sites by 0.1. Most hardly moved, and a few by 1 eV or more. Those starts moved HSE06's vertical levels by 0.4 eV, and formation energies in both HSE06 and r²SCAN by 0.2, apart from two sites in Si₃N₄. Where we compared them, HSE06's gaps of such cells lay from about 1.5 eV under measured ones (SiO₂ and AlN) to about 1 over (Nb₂O₅), so whether a level near an edge is in a real film's gap isn't settled.", "check_against_measurements": "We found no measured level of an identified defect in an amorphous nitride. In HSE06, eleven vertical levels in amorphous oxides were 0.9 eV from measured absorption, photoemission and detrapping energies (root mean square), which misses our bar of 0.6, though an absorption also has the attraction that these leave out. The error in a change was 1.2 eV, against 2.1 for predicting none. HSE06's thermodynamic levels in two silicate glasses failed against redox potentials in melts: under 80% of pairs were in order, and changes were worse than predicting none. A melt compensates each charge and these cells don't, and the errors follow the defect's charge, by about 1 eV for each unit.", "definitions": "A level is the Fermi level at which two relaxed charges are equal in energy, whatever barrier lies between them. A vertical level keeps the atoms of its first charge, and has no attraction between electron and hole. Each method's edges are its own highest filled and lowest empty levels of the same cell with nothing added. They can be tail states, and they and the film's own traps can lie on the miscoordinated atoms that a fast quench leaves. U is the level at which a charge gains an electron less that at which it loses one. It is given only at sites where every carrier is on or beside the defect, and the spin on the W changes in both steps with no bond between anions made or broken, so its mean needn't be the difference of the mean levels. A carrier counts as spread if under about half of it lies in a sphere of 15 atoms' volume. So small a cell can't hold a shallow, hydrogen-like state. A state with no unpaired electron is spin-restricted. Each method has its own state of each charge, which is the lowest that it found, except that one with a spread carrier has to be 0.7 eV lower to count, and one with a carrier trapped elsewhere 0.5 eV. Charges that weren't tried can be lower, as the film itself can trap further carriers. A bond is any contact within 0.45 Å of the covalent radii's sum that no third atom bridges at over 80°. Formation energies have the Fermi level at the method's own valence edge, and exchange atoms with bcc W and hcp Hf. They leave out what the glass itself gained, where undoing the defect shows a gain. If the W held all the change, its formal valence would be the charge plus 4. An atom's spin or share is that in its Voronoi cell.", "charges_tried": ["+2", "+1", "0", "−1"], "site": "1 of 6", "place_angstrom": [1.74, 9.05, 3.22], "bonds_of_the_Hf_that_was_there_in_r2scan": "O at 1.98, O at 2.02, O at 2.04, O at 2.12, N at 2.21, O at 2.56 Å", "the_host_cells_atoms_by_number_of_bonds_in_r2scan": {"Hf": {"5": 2, "6": 12, "7": 4, "8": 2}, "N": {"3": 13, "4": 7}, "O": {"2": 14, "3": 32, "4": 4}, "Si": {"4": 19, "5": 1}}, "structure_before_relaxing_made_from_the_r2scan_host": {"lattice_angstrom": [[10.863, -0.011, -0.057], [-0.015, 11.334, -0.1], [-0.055, -0.101, 10.907]], "positions_angstrom": {"Hf1": [5.56, 5.99, 1.09], "Hf2": [10.49, 3.2, 0.88], "Hf3": [9.52, 10.22, 4.13], "Hf4": [0.62, 1.36, 3.34], "Hf5": [0.44, 8.53, 8.6], "Hf6": [5.23, 2.88, 7.37], "Hf7": [8.93, 10.75, 7.78], "Hf8": [5.59, 2.89, 0.11], "Hf9": [8.07, 7.49, 9.51], "Hf10": [2.62, 6.98, -0.05], "Hf11": [9.38, 11.02, 0.49], "Hf12": [0.85, 6.94, 5.87], "Hf13": [4.26, 0.03, 8.98], "Hf14": [10.67, 5.39, 9.51], "Hf15": [6.47, 11.1, 5.69], "Hf16": [3.27, 2.99, 2.27], "Hf17": [4.59, 8.29, 8.82], "Hf18": [2.56, 3.46, 9.36], "Hf19": [7.2, 9.18, 2.26], "N20": [7.0, 2.75, 9.11], "N21": [5.1, 4.14, 2.03], "N22": [2.23, 5.58, 9.17], "N23": [4.67, 9.85, 10.13], "N24": [9.68, 6.85, 2.06], "N25": [2.04, 5.26, 6.29], "N26": [10.22, 7.36, 10.27], "N27": [6.91, 11.38, 7.78], "N28": [9.02, 3.53, 5.25], "N29": [5.99, 0.71, 10.44], "N30": [1.25, 2.93, 7.61], "N31": [9.37, 4.76, 0.18], "N32": [6.93, 4.03, 6.92], "N33": [4.03, 9.88, 7.51], "N34": [10.29, 5.86, 4.64], "N35": [5.71, 10.43, 1.79], "N36": [9.92, 0.91, 4.51], "N37": [3.99, 7.01, 7.16], "N38": [10.77, 8.49, 4.27], "N39": [1.44, 8.73, 6.78], "O40": [5.97, 8.06, 5.44], "O41": [4.52, 6.98, 10.51], "O42": [7.49, 5.12, 2.25], "O43": [2.63, 1.54, 3.88], "O44": [8.59, 0.45, 9.8], "O45": [7.48, 9.78, 0.13], "O46": [3.98, 4.35, 7.9], "O47": [4.36, 6.35, 4.48], "O48": [6.58, 3.48, 4.19], "O49": [6.21, 7.43, 2.85], "O50": [7.31, 10.29, 3.91], "O51": [8.21, 5.63, 8.79], "O52": [10.8, 1.52, 9.41], "O53": [7.52, 6.92, 0.5], "O54": [7.28, 5.79, 4.95], "O55": [7.12, 2.6, 1.53], "O56": [4.32, 2.18, 9.01], "O57": [5.87, 4.69, 10.51], "O58": [2.36, 0.46, 9.53], "O59": [0.76, 3.68, 10.27], "O60": [2.21, 8.35, 9.6], "O61": [2.5, 11.21, 5.72], "O62": [3.27, 2.7, 5.91], "O63": [0.99, 5.91, 0.66], "O64": [4.84, 1.06, 6.47], "O65": [6.5, 8.06, 8.6], "O66": [8.31, 7.91, 4.08], "O67": [3.19, 10.23, 2.58], "O68": [10.83, 6.69, 7.71], "O69": [9.93, 1.3, 1.49], "O70": [3.46, 3.32, 0.24], "O71": [1.38, 2.49, 1.76], "O72": [0.21, 10.65, 8.16], "O73": [9.12, 9.87, 2.11], "O74": [4.37, 1.33, 1.89], "O75": [9.16, 8.94, 8.51], "O76": [7.44, 1.4, 5.53], "O77": [3.6, 6.52, 1.88], "O78": [3.47, 8.83, 5.09], "O79": [0.75, 3.29, 4.92], "O80": [4.76, 11.59, 4.2], "O81": [8.56, 10.22, 5.97], "O82": [10.22, 3.71, 2.81], "O83": [2.68, 4.52, 3.42], "O84": [9.56, 3.7, 8.35], "O85": [0.22, 10.55, 10.66], "O86": [1.2, 8.28, 1.44], "O87": [1.98, 7.05, 3.89], "O88": [0.59, 10.74, 3.11], "O89": [9.6, 1.49, 7.09], "Si90": [9.81, 7.2, 3.74], "Si91": [3.15, 6.04, 3.4], "Si92": [1.84, 3.57, 6.14], "Si93": [4.4, 7.53, 5.61], "Si94": [0.8, 0.15, 9.53], "Si95": [2.78, 9.71, 6.39], "Si96": [9.0, 1.84, 5.51], "Si97": [4.45, 11.24, 2.57], "Si98": [10.89, 7.21, 0.93], "Si99": [6.84, 7.2, 4.36], "Si100": [6.62, 3.7, 2.58], "Si101": [10.59, 2.44, 8.05], "Si102": [8.58, 5.79, 1.21], "Si103": [3.05, 5.69, 7.61], "Si104": [5.96, 10.59, 0.13], "Si105": [7.14, 1.05, 9.25], "Si106": [7.87, 4.06, 8.36], "Si107": [10.3, 4.21, 4.35], "Si108": [3.53, 1.07, 5.26], "Si109": [7.45, 4.24, 5.35], "W110": [1.74, 9.05, 3.22]}}, "gap_in_hse06_ev": 4.63, "gap_in_r2scan_ev": 3.72, "levels": [{"charges": "+2/+1", "above_valence_edge_in_hse06_ev": 1.59, "below_conduction_edge_in_hse06_ev": 3.04, "above_valence_edge_in_r2scan_ev": 1.15}, {"charges": "+1/0", "above_valence_edge_in_hse06_ev": 2.25, "below_conduction_edge_in_hse06_ev": 2.38, "above_valence_edge_in_r2scan_ev": 1.78}, {"charges": "0/−1", "above_valence_edge_in_hse06_ev": 3.35, "below_conduction_edge_in_hse06_ev": 1.28, "above_valence_edge_in_r2scan_ev": 2.8}], "vertical_levels": [{"from_charge": "+2", "to_charge": "+1", "above_valence_edge_in_hse06_ev": 2.77, "below_conduction_edge_in_hse06_ev": 1.87}, {"from_charge": "+1", "to_charge": "+2", "above_valence_edge_in_hse06_ev": 0.29, "below_conduction_edge_in_hse06_ev": 4.35}, {"from_charge": "+1", "to_charge": "0", "above_valence_edge_in_hse06_ev": 3.33, "below_conduction_edge_in_hse06_ev": 1.3}, {"from_charge": "0", "to_charge": "+1", "above_valence_edge_in_hse06_ev": 1.2, "below_conduction_edge_in_hse06_ev": 3.43}, {"from_charge": "0", "to_charge": "−1", "above_valence_edge_in_hse06_ev": 4.34, "below_conduction_edge_in_hse06_ev": 0.3}, {"from_charge": "−1", "to_charge": "0", "above_valence_edge_in_hse06_ev": 2.39, "below_conduction_edge_in_hse06_ev": 2.25}], "u_by_charge_in_hse06_ev": {"+1": 0.66, "0": 1.1}, "states_in_hse06": [{"charge": "+2", "unpaired_electrons": 0, "lowest_of_the_charges_tried_at_fermi_levels": "below 1.59 eV", "formation_energy_in_r2scan_ev": 3.49, "correction_included_in_hse06_ev": 0.32, "bonds_of_the_added_W": "O at 1.79, O at 1.86, O at 1.88, O at 1.89, N at 1.95 Å", "unpaired_electrons_tried_in_either_method": [0], "starts": {"HSE06": 2, "r²SCAN": 7}, "largest_force_ev_per_angstrom": 0.014, "relaxed_positions_of_atoms_that_moved_over_0.15_angstrom": {"Hf4": [0.59, 1.52, 3.37], "Hf10": [2.76, 6.87, -0.23], "Hf12": [0.82, 6.89, 6.02], "Hf17": [4.75, 8.3, 8.73], "N35": [5.55, 10.35, 1.82], "N38": [10.87, 8.55, 4.15], "O41": [4.66, 6.93, 10.33], "O63": [1.15, 6.15, 0.79], "O65": [6.64, 8.16, 8.46], "O66": [8.42, 7.95, 4.17], "O67": [3.03, 10.07, 2.67], "O74": [4.17, 1.22, 1.89], "O77": [3.76, 6.54, 1.7], "O83": [2.61, 4.67, 3.23], "O86": [0.85, 8.63, 1.47], "O87": [2.09, 7.35, 3.45], "Si91": [3.2, 6.14, 3.19], "W110": [1.49, 9.11, 3.07]}}, {"charge": "+1", "unpaired_electrons": 1, "carriers": "on or beside the defect", "lowest_of_the_charges_tried_at_fermi_levels": "above 1.59 eV and below 2.25 eV", "formation_energy_in_r2scan_ev": 4.64, "correction_included_in_hse06_ev": 0.07, "bonds_of_the_added_W": "O at 1.86, O at 1.91, N at 1.94, O at 1.96, O at 2.04 Å", "atoms_with_most_spin": [{"atom": "W110", "spin": 0.75}], "unpaired_electrons_tried_in_either_method": [1], "starts": {"HSE06": 1, "r²SCAN": 8}, "largest_force_ev_per_angstrom": 0.049, "relaxed_positions_of_atoms_that_moved_over_0.15_angstrom": {"Hf11": [9.28, 11.12, 0.55], "Hf13": [4.09, 0.03, 9.17], "N23": [4.58, 9.82, 10.25], "N33": [3.9, 9.94, 7.67], "N35": [5.58, 10.38, 1.86], "N38": [10.84, 8.57, 4.09], "O45": [7.42, 9.89, 0.25], "O58": [2.24, 0.58, 9.73], "O67": [3.05, 10.09, 2.72], "O74": [4.16, 1.22, 1.88], "O78": [3.65, 8.87, 5.25], "O85": [0.1, 10.6, 10.74], "O87": [2.04, 7.21, 3.78], "W110": [1.54, 9.08, 3.12]}}, {"charge": "0", "unpaired_electrons": 2, "carriers": "on or beside the defect", "lowest_of_the_charges_tried_at_fermi_levels": "above 2.25 eV and below 3.35 eV", "formation_energy_in_r2scan_ev": 6.42, "bonds_of_the_added_W": "O at 1.92, O at 2.02, O at 2.02, O at 2.04, N at 2.13, O at 2.47 Å", "atoms_with_most_spin": [{"atom": "W110", "spin": 1.51}], "unpaired_electrons_tried_in_either_method": [0, 2], "starts": {"HSE06": 2, "r²SCAN": 10}, "largest_force_ev_per_angstrom": 0.016}, {"charge": "−1", "unpaired_electrons": 3, "carriers": "on or beside the defect", "lowest_of_the_charges_tried_at_fermi_levels": "above 3.35 eV", "formation_energy_in_r2scan_ev": 9.22, "correction_included_in_hse06_ev": 0.21, "bonds_of_the_added_W": "O at 2.02, O at 2.09, O at 2.12, O at 2.17, N at 2.17, O at 2.37 Å", "atoms_with_most_spin": [{"atom": "W110", "spin": 2.23}, {"atom": "O67", "spin": 0.13, "from_the_added_atom_angstrom": 2.0, "bonds": "Si at 1.58, W at 2.02 Å"}], "other_minima": [{"uncorrected_energy_over_this_in_hse06_ev": 0.51, "unpaired_electrons": 1}], "unpaired_electrons_tried_in_either_method": [1, 3], "starts": {"HSE06": 2, "r²SCAN": 13}, "largest_force_ev_per_angstrom": 0.025, "relaxed_positions_of_atoms_that_moved_over_0.15_angstrom": {"W110": [1.81, 8.98, 3.39]}}]}